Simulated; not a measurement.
{"material": "amorphous In₇₀Sn₁₈W₁₂ oxide", "nominal_atomic_percent": {"In": 25.27, "O": 63.9, "Sn": 6.5, "W": 4.33}, "how_its_cells_were_made": "The learned potential PET-MAD-S 1.6 cooled 6 melts of about 102 atoms (starting temperature 3000 to 3400 K) at 69 to 200 K/ps, with its pressure corrected to DFT's, to 45% of their starting temperature, and then to 300 K in a few ps. VASP, in r²SCAN+rVV10 without spin, then relaxed each glass's atoms and volume at 0 K. Springs kept the hot anions from pairing. So fast a quench leaves more disorder than a real glass has, and the composition may really crystallise or unmix.", "cell": "Number 5 of 6. One cell's values scatter about the glass's.", "atoms_in_the_cell": {"In": 26, "O": 65, "Sn": 7, "W": 4}, "structure": {"method": "A learned potential's quench, last relaxed in r²SCAN+rVV10 by our DFT code.", "cubic_cell_side_angstrom": 11.122, "positions_angstrom": {"In": [[10.08, 2.2, 8.1], [4.61, 5.99, 10.28], [7.28, 4.62, 1.31], [9.37, 7.65, 11.1], [10.63, 4.87, 5.68], [10.76, 0.02, 5.64], [9.08, 8.2, 7.06], [9.97, 5.62, 2.69], [2.81, 9.4, 6.6], [7.97, 5.19, 8.15], [1.01, 1.8, 10.79], [6.14, 8.51, 8.46], [1.56, 7.83, 0.98], [10.6, 4.81, 10.7], [10.23, 10.55, 1.62], [5.13, 9.53, 0.28], [3.02, 4.27, 1.35], [2.58, 9.67, 3.25], [7.59, 10.73, 5.52], [11.12, 8.08, 4.57], [2.64, 5.79, 4.67], [6.84, 4.82, 4.66], [5.27, 7.97, 5.12], [8.72, 2.37, 3.51], [2.31, 4.13, 9.19], [8.71, 2.02, 0.05]], "O": [[7.57, 9.92, 7.46], [9.56, 9.44, 5.52], [6.76, 3.0, 11.06], [6.33, 6.61, 3.69], [0.17, 8.9, 11.03], [4.03, 3.94, 10.47], [6.9, 9.14, 4.4], [10.88, 0.16, 3.52], [5.04, 7.92, 10.08], [9.93, 11.1, 10.54], [3.68, 3.34, 7.67], [0.7, 0.93, 1.47], [4.1, 10.15, 9.34], [3.21, 9.27, 1.25], [7.39, 7.1, 7.35], [9.28, 3.97, 1.18], [8.88, 1.19, 5.27], [10.7, 6.87, 6.64], [2.24, 7.35, 6.04], [1.99, 2.99, 2.62], [9.0, 4.6, 4.4], [4.02, 10.09, 4.84], [9.54, 8.86, 9.04], [1.6, 0.17, 9.57], [4.71, 8.62, 6.98], [3.61, 7.74, 3.74], [5.5, 0.51, 0.41], [6.98, 3.5, 3.08], [3.15, 1.58, 10.64], [6.98, 9.65, 10.11], [3.75, 5.14, 3.08], [10.99, 6.4, 0.95], [1.45, 8.75, 8.25], [0.88, 1.74, 5.32], [6.71, 4.22, 6.6], [3.31, 5.93, 8.4], [3.77, 2.45, 5.08], [8.97, 5.93, 9.88], [10.37, 2.77, 10.11], [0.75, 5.6, 9.12], [5.47, 0.86, 3.22], [2.6, 0.63, 3.61], [8.8, 9.09, 1.46], [1.18, 2.56, 8.19], [5.89, 8.38, 1.85], [3.0, 0.53, 7.19], [1.22, 9.72, 5.29], [8.23, 6.5, 1.54], [5.0, 1.57, 9.11], [4.67, 5.82, 5.62], [10.41, 0.1, 7.81], [5.53, 5.55, 0.99], [1.4, 3.85, 0.01], [8.2, 1.53, 9.08], [8.76, 1.05, 1.84], [3.09, 6.43, 0.79], [4.53, 2.72, 1.57], [6.02, 5.25, 8.92], [9.6, 4.06, 7.36], [0.77, 8.77, 2.68], [9.29, 7.34, 3.83], [0.54, 5.99, 4.03], [10.75, 2.91, 3.41], [5.79, 0.67, 5.88], [1.58, 4.51, 6.1]], "Sn": [[7.69, 8.04, 2.83], [4.91, 4.86, 7.32], [2.27, 2.59, 6.45], [1.41, 6.78, 7.72], [8.37, 10.68, 9.17], [4.65, 6.8, 2.28], [0.18, 9.93, 9.32]], "W": [[5.07, 2.19, 0.01], [3.48, 0.6, 8.99], [4.51, 0.8, 4.62], [0.98, 1.67, 3.24]]}}, "density": {"method": "The volume that VASP's r²SCAN+rVV10 gave after the learned potential's quench.", "known_error": "It was 4% from the measured density (root mean square) in 45 oxide glasses and dense films.", "g_per_cm3": 6.75}, "thermal_conductivity": {"method": "Calculated by the harmonic theory of Allen and Feldman, in r²SCAN+rVV10 without spin, by our plane-wave PAW DFT code. That relaxed the cell's atoms again at its volume, to 0.003 eV/Å, and found its force constants by perturbation theory, at 500 eV and Γ. They were interpolated to 4×4×4 wavevectors, with the long-ranged forces of the Born charges. A mode's diffusivity sums its couplings to the others by the heat flux, and we gave that sum's delta function a Gaussian's standard deviation of 0.99 meV, which is four spacings of the lower half of the modes. The modes have Bose–Einstein statistics, and the structure is frozen at every temperature. Anharmonicity, the long free paths of sound waves, any electrons' heat and a film's interfaces are left out.", "known_error": "It usually reads low, and it failed its check on films. For about 55 bulk oxide glasses at room temperature, it gave a median 0.8 of the measured value, and 0.65 to 1.1 for eight in ten. About a quarter of those were measured as diffusivities, which we multiplied by our own heat capacities. For 19 oxide and nitride films the median was 0.8 too, but that range was 0.5 to 1.6, and it predicted the changes between one laboratory's films no better than assuming none. In–Zn and In–Ga–Zn oxides read 0.45 to 0.75, and no oxide of Hf or Zr could be checked. Other temperatures are nearly unchecked, and the cold values can be much lower still, as Si₃N₄'s was at 100 K.", "at_300_k_w_per_m_k": 0.675, "along_x_y_and_z_at_300_k_w_per_m_k": [0.69, 0.673, 0.663], "by_temperature_w_per_m_k": {"100 K": 0.384, "150 K": 0.5, "200 K": 0.58, "250 K": 0.636, "300 K": 0.675, "400 K": 0.722, "500 K": 0.748, "600 K": 0.763}}, "dielectric_response": {"method": "Perturbation theory in r²SCAN+rVV10 by our DFT code, on a shifted 2×2×2 mesh, with the ions' part from the harmonic modes at Γ. One soft mode can dominate that part in a cell.", "known_error": "These weren't themselves checked against measurements. In 356 oxide cells both constants were a median 2% above those of a method in VASP, whose static constant erred by about 25% against measured oxides. That one was 1.6 to 1.8 times too high for five of nine films with much La or Zr, and only 0.4 to 0.6 of the four highest measured constants, those of Nb₂O₅, SrTa₂O₆, LaLuO₃ and a bismuth borate.", "electronic_dielectric_constant": 4.29, "static_dielectric_constant": 14.8, "mean_born_charges_e": {"In": 3.32, "O": -2.1, "Sn": 3.99, "W": 5.54}}, "notes_on_the_results": {"remarks": ["1 of the 6 melts showed Bragg peaks at first, and ended amorphous only when cooled again, faster."]}, "run_times": ["r²SCAN+rVV10 relaxation, perturbation theory with a field and Allen–Feldman sums in our DFT code (102 atoms): 750 s on 16 vCPUs (AMD EPYC)."]}